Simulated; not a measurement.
{"material": "amorphous SiO₂/largely crystalline HfO₂ with an oxide layer of 50% B and 50% Ca, at 10.9×10¹⁴ cations/cm²", "family": "thinner and thicker dipole layers between amorphous silica and largely crystalline hafnia", "design": {"dopant": "B", "codopant": "Ca", "share": 50, "cations": 12}, "added_cations_1e14_per_cm2": {"B": 5.44, "Ca": 5.44}, "method": "Learned potentials made this structure. NEP89 quenched the two films, and PET-MAD relaxed them, and then, with every mass set to 25 u, melted the middle of the stack at 5000 K, held it at 3200 K for 4.5 ps, cooled it to 1400 K in 9 ps and then to 100 K, and relaxed it. r²SCAN at 500 eV (PAW, Γ point, dipole correction) then relaxed it for up to 12 steps, towards 0.12 eV/Å. Atoms tagged 0 stayed where the potentials put them, and those tagged 2 moved as one body. The undoped stacks' and crystalline oxides' values were calculated beforehand in the DFT code, with the same PAW files. A threshold shift is the vacuum step of a blank, which is the same stack with a layer of HfO₂, less this stack's. The blank's layer has as many cations as this one. What HSE06 adds to the blank is taken from a blank with eight. No cell was tested for whether bonds still join the silica to the hafnia.", "check_against_measurements": "At this dose the method failed its check. With La, Al and Y, mean shifts from the blank were 0.37 V off, where predicting no shift gives 0.29, though the three came out in the measured order. From the stack with no layer, which wasn't the check's zero, they were 0.20 V off. The measured values were interpolated or scaled from other doses, and the other elements and quantities are unchecked at this one. No measured shift was compared for B. No measured shift was compared for Ca.", "limits": "There is no silicon channel, gate metal or fixed charge, and the layer was put at the interface by hand. The potentials have no explicit long-range electrostatics. PET-MAD's energies favour large dipoles more than r²SCAN's do, so it probably exaggerates differences between layers. The slab's free faces can set its gap. The melt's height is fixed by an assumed volume for each oxide, which the added thickness mostly repeats.", "note": "This is one small glass. Its step scatters from glass to glass by 0.6 to 1.2 V, depending on the layer, so only the mean of many is a prediction. A state's shares are as the DFT code divides it among the atoms, and another division would give other shares.", "zero_of_the_shifts": "The blank only adds HfO₂ to HfO₂, which should shift nothing, yet its vacuum step lies 0.41 ± 0.05 V from that of the stack with no layer, for an unknown cause. So the zero of these shifts is unsure by about that much, and those from the blank were mostly more negative than the measured ones.", "threshold_shift_of_all_cells_V": {"mean": -0.853, "standard_error": 0.074, "cells": 128, "mean_from_the_stack_with_no_layer": -0.443}, "r2SCAN": {"vacuum_step_hafnia_less_silica_eV": -0.474, "slab_gap_eV": 4.455, "highest_filled_state_shares": {"Si": 0.0, "O": 0.95, "Hf": 0.04, "Ca": 0.01, "B": 0.0}, "lowest_empty_state_shares": {"Si": 0.06, "O": 0.59, "Hf": 0.22, "Ca": 0.1, "B": 0.04}, "threshold_shift_V": -1.349, "largest_force_left_eV_per_angstrom": 0.261, "dopants": {"B": {"effective_coordination_number": 2.96, "oxygen_bond_angstrom": 1.369, "share_of_its_oxygens_on_Si": 0.31, "share_of_its_oxygens_on_Hf": 0.44}, "Ca": {"effective_coordination_number": 5.21, "oxygen_bond_angstrom": 2.336, "share_of_its_oxygens_on_Si": 0.15, "share_of_its_oxygens_on_Hf": 0.74}}, "Si_O_Si_bridges": 46, "oxygens_on_one_Si": 5, "O_O_bonds": 0}, "structure_from_the_learned_potentials": {"cell_angstrom": [10.5, 10.5, 30.0], "elements": "Si Si Si O O O O O Si O O O O O O O O O Si O Si O O O Si O O O O O Si O Si O O Si Si O Si Si Si O O O Si O O O Si O O Si O Si Si O O O O O O O O Si O O O Si Si O Si Si Hf O O Hf Hf O Hf O O O O O O Hf O Hf O Hf Hf O O Hf Hf O O O O Hf O O Hf O O O O Hf Hf Hf O Hf O O O O O Hf O O O O O Hf O Hf Hf O Hf O O O Hf O Hf O O O O O Hf O O O O O Ca B O O B O O B O O Ca B Ca B Ca O O O O O O Ca O B Ca", "tags": "101000110010010110110100101010110101100011110110011011010001100101011000122122212221121222221212122211121121112211112121112121221111222221211121111111111111111111111111111", "positions_angstrom": [[4.672, 8.466, 11.257], [5.356, 6.507, 6.044], [5.504, 1.638, 9.359], [4.18, 5.397, 5.883], [1.628, 4.806, 5.812], [1.114, 8.47, 7.978], [4.711, 2.422, 10.524], [5.57, 4.12, 12.286], [8.049, 5.33, 6.256], [6.78, 2.412, 8.709], [1.642, 3.44, 12.342], [6.089, 2.103, 6.192], [2.906, 4.525, 8.107], [2.358, 3.566, 14.996], [0.042, 10.028, 6.179], [9.319, 1.752, 13.469], [5.902, 6.402, 12.95], [6.75, 5.894, 5.451], [3.155, 5.544, 9.39], [5.791, 9.273, 12.202], [1.043, 8.726, 6.386], [5.512, 7.995, 9.96], [2.514, 9.02, 5.827], [9.442, 9.755, 8.512], [0.701, 1.706, 9.665], [4.476, 9.098, 7.73], [3.539, 9.494, 10.77], [7.927, 3.803, 6.764], [3.82, 2.432, 13.135], [8.487, 1.21, 6.961], [8.724, 4.514, 11.173], [0.897, 3.287, 9.804], [0.017, 8.71, 9.136], [10.215, 4.835, 11.702], [3.513, 2.834, 6.17], [2.796, 3.636, 13.449], [8.979, 1.567, 11.908], [0.571, 7.324, 5.726], [4.574, 1.642, 6.543], [4.758, 7.742, 8.564], [5.057, 2.628, 12.103], [10.125, 1.273, 10.806], [6.085, 0.296, 10.081], [6.026, 1.402, 12.528], [0.358, 5.767, 6.164], [8.787, 4.848, 9.599], [2.021, 0.912, 10.171], [5.62, 6.753, 7.627], [9.351, 6.058, 8.69], [1.889, 5.515, 10.449], [7.788, 5.563, 11.896], [4.083, 9.208, 6.149], [4.398, 5.292, 10.427], [1.073, 4.259, 11.073], [9.804, 0.37, 7.383], [9.693, 7.376, 9.541], [4.896, 7.964, 5.425], [0.142, 5.61, 7.785], [4.504, 1.344, 8.148], [8.102, 0.182, 11.794], [3.398, 5.118, 13.084], [0.369, 1.413, 8.088], [4.37, 0.25, 5.726], [4.686, 5.567, 12.085], [9.456, 5.36, 5.429], [0.838, 9.099, 10.472], [3.315, 7.041, 8.73], [2.047, 10.039, 11.019], [6.509, 0.151, 11.629], [8.207, 6.273, 7.576], [3.06, 4.377, 6.484], [7.349, 2.369, 7.173], [2.771, 2.421, 19.153], [9.889, 5.256, 24.519], [6.393, 8.063, 24.574], [8.306, 10.373, 20.34], [1.143, 9.214, 24.143], [9.891, 0.006, 24.52], [8.14, 3.963, 24.148], [1.19, 6.398, 18.879], [1.141, 7.744, 22.753], [1.14, 5.219, 22.561], [2.89, 5.256, 24.514], [9.305, 1.037, 15.764], [9.822, 9.087, 20.604], [2.891, 1.38, 23.044], [4.926, 8.544, 16.151], [8.143, 9.213, 24.148], [6.388, 2.813, 24.575], [6.39, 1.377, 23.05], [1.14, 3.964, 24.143], [8.139, 2.492, 22.761], [10.028, 7.611, 16.943], [2.892, 6.63, 23.045], [8.16, 4.999, 20.355], [4.649, 10.469, 22.562], [4.372, 1.145, 18.947], [2.892, 8.066, 24.57], [4.646, 5.22, 22.563], [4.641, 3.964, 24.145], [6.396, 3.852, 20.557], [2.935, 6.423, 20.878], [1.091, 10.255, 20.442], [8.142, 7.743, 22.759], [8.609, 1.057, 18.703], [8.375, 3.653, 18.809], [8.14, 5.216, 22.564], [2.837, 7.794, 19.269], [9.894, 7.629, 19.047], [9.978, 2.56, 19.285], [4.644, 7.744, 22.756], [9.889, 1.378, 23.047], [4.692, 8.882, 19.152], [9.962, 3.881, 20.789], [4.572, 3.772, 18.583], [6.282, 6.42, 20.826], [8.14, 10.467, 22.565], [8.094, 10.417, 16.952], [6.39, 5.254, 24.522], [9.864, 1.166, 20.912], [4.346, 6.057, 18.567], [0.671, 0.622, 14.323], [1.139, 10.469, 22.561], [9.53, 7.643, 15.023], [9.894, 8.065, 24.571], [4.48, 10.371, 20.471], [4.645, 9.214, 24.145], [1.139, 2.493, 22.754], [1.176, 5.064, 20.424], [6.425, 0.641, 20.74], [7.948, 8.978, 15.57], [9.97, 6.405, 20.856], [6.392, 6.627, 23.048], [4.642, 2.494, 22.755], [9.89, 6.628, 23.046], [6.392, 0.004, 24.524], [2.892, 0.006, 24.513], [6.394, 0.757, 16.962], [2.889, 2.816, 24.569], [8.285, 6.37, 18.902], [4.781, 4.987, 20.505], [2.836, 1.182, 20.926], [9.891, 2.815, 24.572], [2.808, 9.165, 20.798], [1.106, 3.716, 18.778], [3.317, 4.712, 16.791], [6.471, 2.324, 18.79], [2.916, 3.431, 16.257], [2.885, 8.027, 17.214], [2.998, 2.309, 16.955], [9.9, 1.132, 14.574], [0.349, 6.262, 14.636], [0.21, 8.833, 13.825], [7.268, 6.183, 12.97], [8.045, 9.094, 18.686], [1.145, 8.906, 18.947], [6.364, 7.491, 18.638], [0.881, 9.991, 13.607], [6.162, 8.274, 14.384], [4.096, 4.858, 17.929], [1.483, 6.276, 16.534], [1.88, 10.007, 12.633], [7.944, 6.784, 13.976], [3.939, 7.233, 11.972], [3.147, 7.408, 14.974], [2.947, 3.885, 20.576], [8.287, 2.969, 11.432], [4.299, 0.059, 17.032], [1.134, 1.18, 18.984], [3.674, 7.961, 16.081], [1.886, 7.095, 13.244]]}, "structure_after_r2SCAN": {"cell_angstrom": [10.5, 10.5, 30.0], "elements": "Si Si Si O O O O O Si O O O O O O O O O Si O Si O O O Si O O O O O Si O Si O O Si Si O Si Si Si O O O Si O O O Si O O Si O Si Si O O O O O O O O Si O O O Si Si O Si Si Hf O O Hf Hf O Hf O O O O O O Hf O Hf O Hf Hf O O Hf Hf O O O O Hf O O Hf O O O O Hf Hf Hf O Hf O O O O O Hf O O O O O Hf O Hf Hf O Hf O O O Hf O Hf O O O O O Hf O O O O O Ca B O O B O O B O O Ca B Ca B Ca O O O O O O Ca O B Ca", "tags": "101000110010010110110100101010110101100011110110011011010001100101011000122122212221121222221212122211121121112211112121112121221111222221211121111111111111111111111111111", "positions_angstrom": [[4.677, 8.523, 11.215], [5.356, 6.507, 6.044], [5.494, 1.658, 9.369], [4.18, 5.397, 5.883], [1.628, 4.806, 5.812], [1.114, 8.47, 7.978], [4.695, 2.444, 10.531], [5.548, 4.178, 12.264], [8.049, 5.33, 6.256], [6.78, 2.412, 8.709], [1.692, 3.445, 12.172], [6.089, 2.103, 6.192], [2.906, 4.525, 8.107], [2.141, 3.742, 14.845], [0.042, 10.028, 6.179], [9.431, 1.829, 13.409], [5.866, 6.459, 12.899], [6.75, 5.894, 5.451], [3.136, 5.553, 9.375], [5.77, 9.319, 12.19], [1.043, 8.726, 6.386], [5.536, 8.034, 9.935], [2.514, 9.02, 5.827], [9.442, 9.755, 8.512], [0.677, 1.758, 9.645], [4.476, 9.098, 7.73], [3.552, 9.561, 10.718], [7.927, 3.803, 6.764], [3.81, 2.538, 13.178], [8.487, 1.21, 6.961], [8.7, 4.548, 11.18], [0.802, 3.348, 9.73], [0.017, 8.71, 9.136], [10.197, 4.848, 11.708], [3.513, 2.834, 6.17], [2.736, 3.732, 13.357], [8.983, 1.616, 11.891], [0.571, 7.324, 5.726], [4.574, 1.642, 6.543], [4.758, 7.742, 8.564], [5.032, 2.683, 12.114], [10.088, 1.296, 10.753], [6.092, 0.335, 10.103], [5.983, 1.448, 12.551], [0.358, 5.767, 6.164], [8.779, 4.862, 9.602], [2.018, 0.998, 10.137], [5.62, 6.753, 7.627], [9.351, 6.058, 8.69], [1.841, 5.565, 10.383], [7.776, 5.621, 11.879], [4.083, 9.208, 6.149], [4.379, 5.282, 10.39], [1.028, 4.313, 10.998], [9.804, 0.37, 7.383], [9.704, 7.374, 9.546], [4.896, 7.964, 5.425], [0.142, 5.61, 7.785], [4.504, 1.344, 8.148], [8.085, 0.244, 11.839], [3.358, 5.211, 13.025], [0.369, 1.413, 8.088], [4.37, 0.25, 5.726], [4.66, 5.623, 12.034], [9.456, 5.36, 5.429], [0.859, 9.151, 10.449], [3.315, 7.041, 8.73], [2.064, 10.118, 10.968], [6.496, 0.204, 11.66], [8.207, 6.273, 7.576], [3.06, 4.377, 6.484], [7.349, 2.369, 7.173], [2.632, 2.653, 18.906], [9.734, 5.531, 24.269], [6.238, 8.338, 24.325], [8.163, 10.646, 20.111], [0.988, 9.489, 23.894], [9.736, 0.281, 24.27], [7.985, 4.239, 23.898], [1.01, 6.669, 18.712], [0.986, 8.02, 22.503], [0.985, 5.495, 22.311], [2.735, 5.532, 24.265], [9.385, 1.261, 15.732], [9.684, 9.355, 20.375], [2.736, 1.656, 22.795], [5.055, 8.489, 16.375], [7.988, 9.488, 23.898], [6.233, 3.089, 24.326], [6.235, 1.652, 22.8], [0.986, 4.24, 23.893], [7.984, 2.768, 22.512], [9.867, 7.733, 16.759], [2.737, 6.906, 22.795], [8.0, 5.258, 20.116], [4.495, 10.745, 22.312], [4.228, 1.359, 18.683], [2.737, 8.342, 24.32], [4.492, 5.496, 22.313], [4.487, 4.239, 23.896], [6.257, 4.087, 20.333], [2.784, 6.689, 20.627], [0.943, 10.512, 20.189], [7.987, 8.018, 22.509], [8.449, 1.32, 18.468], [8.223, 3.924, 18.552], [7.985, 5.492, 22.315], [2.673, 8.036, 19.016], [9.715, 7.886, 18.867], [9.826, 2.831, 19.016], [4.489, 8.02, 22.507], [9.734, 1.653, 22.798], [4.5, 9.126, 18.917], [9.827, 4.135, 20.526], [4.468, 3.991, 18.345], [6.131, 6.668, 20.577], [7.986, 10.743, 22.316], [8.008, 10.636, 16.733], [6.236, 5.53, 24.272], [9.703, 1.442, 20.657], [4.197, 6.267, 18.355], [0.792, 0.781, 14.346], [0.985, 10.745, 22.311], [9.478, 7.847, 14.855], [9.739, 8.341, 24.321], [4.316, 10.615, 20.234], [4.49, 9.489, 23.896], [0.984, 2.768, 22.504], [1.034, 5.304, 20.202], [6.271, 0.881, 20.471], [7.924, 9.234, 15.302], [9.794, 6.662, 20.627], [6.238, 6.903, 22.799], [4.487, 2.77, 22.506], [9.736, 6.904, 22.797], [6.237, 0.279, 24.274], [2.738, 0.282, 24.264], [6.301, 0.963, 16.679], [2.734, 3.092, 24.319], [8.115, 6.634, 18.676], [4.65, 5.228, 20.278], [2.694, 1.44, 20.668], [9.737, 3.091, 24.323], [2.636, 9.414, 20.548], [0.966, 4.004, 18.47], [3.198, 4.917, 16.562], [6.339, 2.561, 18.546], [2.779, 3.628, 16.073], [2.743, 7.991, 16.864], [2.895, 2.502, 16.747], [10.008, 1.288, 14.556], [0.392, 6.519, 14.497], [0.189, 9.067, 13.714], [7.231, 6.257, 12.934], [7.921, 9.344, 18.442], [1.006, 9.171, 18.664], [6.187, 7.758, 18.329], [0.93, 10.183, 13.56], [6.012, 8.306, 14.385], [3.978, 5.075, 17.706], [1.153, 6.19, 16.53], [1.924, 10.174, 12.578], [7.896, 6.86, 13.943], [3.919, 7.266, 11.847], [3.588, 7.955, 14.614], [2.795, 4.138, 20.31], [8.257, 3.006, 11.432], [4.256, 0.212, 16.818], [0.983, 1.453, 18.748], [3.774, 8.09, 15.953], [1.979, 7.354, 13.228]]}, "run_times": ["melt and quench of 2 cells with the learned potential PET-MAD, 64 runs (171 atoms): 2,069 to 6,524 s each on 4 vCPUs (AMD EPYC, Intel Xeon).", "r²SCAN relaxation, 128 runs (171 atoms): 123 to 849 s each on 16 vCPUs (AMD EPYC, Intel Xeon).", "HSE06 single point, 4 runs (171 atoms): 473 to 707 s each on 16 vCPUs (AMD EPYC)."]}